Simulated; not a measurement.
{"formula": "CoSnS", "space_group": "P2_1/c", "property": "phonon spectrum", "method": {"name": "harmonic phonons by finite displacements in r²SCAN", "program": "The DFT code for the forces and phonopy 4.13 for the interpolation, with our own scripts for the force constants and sums", "known_error": "In our tests of r²SCAN on insulators without moments, the highest optical frequency at Γ, without any longitudinal shift, was typically 1.3% from the measured one (91 crystals) and the entropy at 298 K 1.2% (62), with nine in ten within about 6 and 4%, but one soft polar mode was 30% too low."}, "notes": ["The force constants are from frozen waves at 8 distinct wavevectors, on a superlattice that is at least 11 Å across.", "The LO–TO splitting is from Born charges and ε∞ found by perturbation theory with r²SCAN.", "The sums over the modes are given whether or not the crystal survives to each temperature, and leave out anharmonicity and thermal expansion.", "An instability between the calculated wavevectors could be missed, as could a weak one to a uniform strain.", "The Debye temperature is that of a Debye spectrum with the same mean frequency, and can lie far from the usual one, which rests on the sound waves.", "The dispersion's lines are in the reciprocal axes of the conventional cell, and run from Γ up to the wave that doubles the primitive cell. A point with * is interpolated, which is least sure for the lowest branches, and can make a real mode imaginary. At ζ = 0 the longitudinal modes have their shift for that direction.", "Wavevectors q are in the reciprocal axes of the conventional cell.", "The values leave out spin–orbit coupling.", "The remaining notes are on the crystal's structure and ground state.", "r²SCAN puts the magnetic metals Cr, Fe and Co too low in energy beside many of their compounds, so this crystal's energy above the hull may be too high."], "caution": "The crystal's structure or ground state is in some doubt; see the notes after the results.", "structure": {"cell": {"a": 6.027, "b": 5.924, "c": 6.02, "beta": 112.75}, "sites": [["Co", "4e", 0.1923, 0.0201, 0.192], ["Sn", "4e", 0.3534, 0.6351, 0.1282], ["S", "4e", 0.1436, 0.1373, 0.8278]], "relaxed_in": "r²SCAN", "starting_structure": "a guess, made by putting other elements into another crystal's structure, and relaxing or resizing it with learned potentials"}, "values": {"has_imaginary_modes": false, "highest_frequency_cm-1": 412, "optical_frequencies_at_gamma_cm-1": [91, 98, 116, 124, 124, 133, 139, 151, 151, 169, 183, 194, 194, 204, 214, 222, 224, 234, 239, 277, 280, 301, 303, 309, 310, 310, 325, 330, 345, 373, 392, 395, 412], "frequencies_at_zone_boundary_cm-1": {"q = (1/2, 0, 0)": [68, 82, 83, 89, 116, 119, 122, 133, 140, 143, 147, 151, 170, 179, 183, 200, 210, 224, 224, 237, 239, 244, 279, 280, 281, 306, 308, 310, 329, 330, 336, 339, 372, 395, 403, 404], "q = (0, 0, 1/2)": [76, 76, 86, 86, 117, 117, 127, 127, 133, 133, 148, 148, 192, 192, 200, 200, 210, 210, 223, 223, 242, 242, 271, 271, 301, 301, 312, 312, 326, 326, 334, 334, 386, 386, 399, 399], "q = (0, 1/2, 0)": [83, 83, 91, 91, 114, 114, 123, 123, 136, 136, 151, 151, 173, 173, 188, 188, 215, 215, 222, 222, 236, 236, 271, 271, 305, 305, 309, 309, 318, 318, 340, 340, 386, 386, 402, 402], "q = (1/2, 0, 1/2)": [97, 97, 100, 100, 119, 119, 124, 124, 125, 125, 152, 152, 185, 185, 203, 203, 212, 212, 230, 230, 242, 242, 263, 263, 298, 298, 305, 305, 315, 315, 335, 335, 386, 386, 405, 405], "q = (1/2, 1/2, 0)": [98, 98, 104, 104, 120, 120, 124, 124, 132, 132, 147, 147, 180, 180, 194, 194, 218, 218, 220, 220, 239, 239, 275, 275, 307, 307, 316, 316, 318, 318, 338, 338, 389, 389, 398, 398], "q = (0, 1/2, 1/2)": [99, 99, 108, 108, 111, 111, 119, 119, 137, 137, 149, 149, 178, 178, 214, 214, 218, 218, 225, 225, 227, 227, 279, 279, 303, 303, 306, 306, 324, 324, 338, 338, 390, 390, 394, 394], "q = (1/2, 1/2, 1/2)": [100, 100, 106, 106, 110, 110, 122, 122, 124, 124, 158, 158, 180, 180, 209, 209, 221, 221, 224, 224, 232, 232, 278, 278, 285, 285, 307, 307, 321, 321, 336, 336, 394, 394, 396, 396]}, "dispersion_cm-1": {"(ζ, 0, 0)": {"ζ = 0": [0, 0, 0, 91, 98, 116, 124, 124, 133, 139, 151, 151, 169, 183, 194, 204, 214, 221, 222, 224, 234, 240, 277, 280, 301, 303, 310, 310, 325, 327, 332, 345, 373, 392, 403, 412], "ζ = 1/4*": [41, 48, 83, 93, 101, 117, 121, 123, 136, 138, 149, 152, 170, 181, 197, 206, 207, 220, 223, 227, 239, 242, 278, 279, 292, 305, 309, 309, 326, 331, 332, 342, 373, 393, 403, 409], "ζ = 1/2": [68, 82, 83, 89, 116, 119, 122, 133, 140, 143, 147, 151, 170, 179, 183, 200, 210, 224, 224, 237, 239, 244, 279, 280, 281, 306, 308, 310, 329, 330, 336, 339, 372, 395, 403, 404]}, "(0, ζ, 0)": {"ζ = 0": [0, 0, 0, 91, 98, 117, 124, 124, 135, 139, 151, 151, 169, 194, 194, 197, 204, 219, 222, 225, 234, 239, 277, 280, 301, 303, 309, 310, 310, 330, 331, 345, 373, 395, 399, 412], "ζ = 1/4*": [44, 53, 80, 97, 106, 109, 120, 123, 132, 142, 148, 152, 171, 185, 191, 197, 206, 221, 224, 225, 228, 239, 272, 277, 303, 305, 307, 310, 312, 326, 334, 344, 377, 392, 399, 409], "ζ = 1/2": [83, 83, 91, 91, 114, 114, 123, 123, 136, 136, 151, 151, 173, 173, 188, 188, 215, 215, 222, 222, 236, 236, 271, 271, 305, 305, 309, 309, 318, 318, 340, 340, 386, 386, 402, 402]}, "(0, 0, ζ)": {"ζ = 0": [0, 0, 0, 91, 98, 116, 124, 124, 133, 139, 151, 151, 182, 183, 194, 204, 205, 214, 222, 224, 234, 240, 277, 280, 301, 303, 310, 310, 325, 330, 340, 345, 373, 392, 396, 412], "ζ = 1/4*": [45, 49, 83, 94, 94, 115, 121, 126, 134, 136, 148, 151, 185, 185, 200, 208, 209, 216, 217, 223, 239, 240, 272, 276, 302, 302, 310, 311, 323, 330, 335, 340, 378, 392, 396, 407], "ζ = 1/2": [76, 76, 86, 86, 117, 117, 127, 127, 133, 133, 148, 148, 192, 192, 200, 200, 210, 210, 223, 223, 242, 242, 271, 271, 301, 301, 312, 312, 326, 326, 334, 334, 386, 386, 399, 399]}}, "density_of_states": {"bin_width_cm-1": 25, "percent_of_modes": [0, 0, 1, 6, 13, 9, 4, 8, 11, 8, 3, 5, 13, 7, 0, 8, 3]}, "mean_frequency_cm-1": 227, "mean_frequency_by_element_cm-1": {"Co": 239, "Sn": 133, "S": 308}, "debye_temperature_of_the_mean_frequency_K": 435, "widest_gap_cm-1": 26, "branch_groups": [{"branches": 12, "range_cm-1": [0, 159], "kinetic_energy_percent": {"Sn": 84, "Co": 10}}, {"branches": 10, "range_cm-1": [169, 244], "kinetic_energy_percent": {"Co": 65, "S": 19, "Sn": 16}}, {"branches": 10, "range_cm-1": [262, 346], "kinetic_energy_percent": {"S": 62, "Co": 35}}, {"branches": 4, "range_cm-1": [372, 412], "kinetic_energy_percent": {"S": 81, "Co": 18}}], "zero_point_energy_meV_per_atom": 42.2, "vibrational_free_energy_meV_per_atom": {"50 K": 42, "100 K": 40, "200 K": 26, "298 K": 3, "600 K": -109, "1000 K": -316}, "vibrational_entropy_J_per_K_mol_atoms": {"50 K": 1.7, "100 K": 7.2, "200 K": 18.3, "298 K": 26.8, "600 K": 43.2, "1000 K": 55.7}, "isochoric_heat_capacity_J_per_K_mol_atoms": {"50 K": 4.3, "100 K": 12.0, "200 K": 19.7, "298 K": 22.3, "600 K": 24.2, "1000 K": 24.7}, "isochoric_specific_heat_at_298_K_J_per_g_K": 0.319, "mean_on_site_force_constant_N_per_m": {"Co": 216, "Sn": 140, "S": 191}, "rms_displacement_along_one_axis_at_298_K_Å": {"Co": 0.061, "Sn": 0.07, "S": 0.066}, "rms_displacement_along_one_axis_at_0_K_Å": {"Co": 0.037, "Sn": 0.034, "S": 0.044}, "rms_displacement_by_axis_at_298_K_Å": {"Co": {"a": 0.061, "b": 0.061, "c": 0.061}, "Sn": {"a": 0.07, "b": 0.068, "c": 0.07}, "S": {"a": 0.066, "b": 0.064, "c": 0.065}}}, "ground_state": {"method": "r²SCAN", "program": "dft", "energy_above_hull_meV_per_atom": 4, "magnetic_order": "none"}, "notes_on_the_results": {"notes": ["The optical frequencies at Γ are without the shift of the longitudinal modes, which takes none above the highest.", "The zone's boundary is listed only where a wave doubles the cell. The softest mode there has 57% of its kinetic energy on Sn, 26% on Co and 17% on S, and moves the atoms mostly along c.", "The remaining notes are on the crystal's structure and ground state.", "An estimate puts this formula's other structure higher. It rests on a stored DFT result in the DFT code's r²SCAN+rVV10, shifted by a fit to the scale of the DFT code's r²SCAN. Only the shift depends on a structure that a learned potential relaxed.", "In r²SCAN, a gap as narrow as this crystal's is often half the real one, or less."]}, "run_times": {"this_property": ["r²SCAN single point, 82 runs: from 17 s (12 atoms, 256 k-points) to 1.9 min (24 atoms, 128 k-points) on 16 vCPUs, summing to 76 min.", "r²SCAN DFPT permittivity and Born charges with their ground state (12 atoms, 192 k-points, further k-points of its own for the field's response): 2.8 min on 16 vCPUs (Intel Xeon).", "phonopy, phonon spectrum and thermal properties from given force constants (12 atoms): 3 s on 4 vCPUs (AMD EPYC).", "phonopy, phonon density of states from given force constants (12 atoms): 3 s on 4 vCPUs (AMD EPYC).", "phonopy, phonon dispersion from given force constants (12 atoms): 2 s on 4 vCPUs (AMD EPYC).", "Together these used 21 vCPU-hours."]}}